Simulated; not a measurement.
{"formula": "Sc3CO2", "space_group": "Immm", "property": "optical response and colour of a metal", "method": {"name": "r²SCAN", "program": "dft", "known_error": "In our tests on 21 metals, its reflectance near 633 nm missed the measured one by 4 percentage points in the median, but by 19 to 28 in copper, TiN and AuAl₂, and in an earlier test by 38 in VN."}, "notes": ["The spectrum is that of independent particles, without local fields or spin–orbit coupling. The free electrons' damping isn't calculated, but taken as 0.1 eV. The transitions between bands are smeared by 0.1 eV, and their lifetimes, which would smooth peaks and dips, are left out.", "A reflectance is a flat surface's at normal incidence, and the colour is that of its mirror reflection in daylight. They and ε are means over polarisations. The film is free-standing and has that mean ε, and the sunlight is AM1.5G. The sphere is far smaller than the wavelength, and a value for a range is a mean over photon energy. The dip is the lowest clear local minimum from 390 to 750 nm, and its place is only rough.", "The lowest plasmon is taken as the first energy at which ε₁ rises through zero with an ε₂ under 2, or under 5 if that zero is sharp. The strongest peak of energy loss can lie far higher."], "values": {"unscreened_plasma_energy_of_free_electrons_eV": 4.85, "least_unscreened_plasma_energy_over_polarisations_eV": 4.64, "polarisation_of_plasmon_and_onset": "along b", "lowest_plasmon_eV": 1.84, "interband_onset_eV": null, "width_of_clear_window_above_plasmon_eV": 0.37, "reflectance_percent": {"450 nm": 21, "550 nm": 17, "633 nm": 5, "650 nm": 5}, "permittivity_at_633_nm": {"ε1": 1.9, "ε2": 1.1}, "dip_in_reflectance": {"wavelength_nm": 650, "reflectance_percent": 5}, "interband_ε2": {"0.5 eV": 11, "0.75 eV": 2.7, "1 eV": 1.1, "1.25 eV": 0.56, "1.5 eV": 0.33, "2 eV": 0.89, "3 eV": 4.3, "5 eV": 6.1}, "colour_CIELAB": {"L*": 46, "a*": -15, "b*": -13, "C*": 19}, "sunlight_absorbed_by_an_opaque_piece_percent": 48, "daylight_through_a_10_nm_film_percent": 76, "width_of_hyperbolic_range_eV": 0.0, "absorption_of_a_small_sphere_in_water_um2_per_um3": {"400 to 700 nm": 12, "700 to 1350 nm": 32}, "mean_interband_ε2_from_800_to_2500_nm": 2.1}, "structure": {"cell": {"a": 3.204, "b": 4.502, "c": 9.614}, "sites": [["Sc", "2a", 0, 0, 0], ["Sc", "4i", 0, 0, 0.3391], ["C", "2d", 0.5, 0, 0.5], ["O", "4j", 0.5, 0, 0.1668]], "relaxed_in": "r²SCAN", "starting_structure": "a calculated one from the Alexandria database"}, "ground_state": {"method": "r²SCAN", "program": "dft", "energy_above_hull_meV_per_atom": 0, "magnetic_order": "none"}, "notes_on_the_results": {"notes": ["The free electrons' plasma energy is 4.85 eV (4.6 along a, 5.2 along b and 4.7 along c). The plasmon is given for light polarised along b, where the crystal conducts best. With the transitions between bands, the lowest plasmon lies at 1.84 eV, where that polarisation's ε₁ rises through zero and ε₂, with the free electrons' part, is 0.68. By axis, the lowest plasmons are: 1.78 eV along a, 1.84 eV along b and 1.75 eV along c.", "Up to 8 eV, the mean ε₂ of the transitions between bands has a local peak of 7.1 at 6.4 eV. For light polarised along b, the ε₂ of the transitions between bands is already over 1 at 0.3 eV, the lowest energy that is looked at, so no onset is given. But it falls under 1 higher up. Counting only energies below 5 eV, it stays there longest from 0.67 eV, and that stretch ends at 2.21 eV. It stays under 1 from the plasmon up to 2.21 eV, which is a clear window of 0.37 eV.", "At 633 nm, depending on the polarisation, it reflects 8% along a, 2% along b and 6% along c, a contrast of 6 points.", "Between 0.5 and 5 eV, a small sphere of it in water absorbs with its most prominent peak at 1.54 eV, where its cross-section for each volume is 145 μm² per μm³ and ε is −3.6 + 1.0i for the polarisation that absorbs most. The sphere's plasmon needs ε₁ near −3.5 and a small ε₂.", "From 6.59 eV to 7.30 eV, ε₁ is negative for one polarisation and positive for another, and that is the widest of several such stretches. But to count as hyperbolic it has to be larger in size than ε₂ in both, and no such range is 0.05 eV wide. Within that stretch it comes nearest at 6.71 eV, where ε is −1.8 + 8.0i along a, −0.39 + 4.7i along b and 1.3 + 6.1i along c."]}, "run_times": {"this_property": ["r²SCAN single point with independent-particle optics (6 atoms, 1,024 k-points, 39 empty bands): 18 min on 4 vCPUs (AMD EPYC)."]}}